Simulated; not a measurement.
{"formula": "Li5CrBr8", "space_group": "Cmmm", "property": "relaxed structure and formation energy", "method": {"name": "r²SCAN+U (U = 1 eV on Cr)", "program": "dft", "known_error": "On oxides and halides with a U in our tests, it missed measured formation enthalpies by 0.03 eV per atom and volumes by 1% on average. Its competing phases and elements may have used any of our builds. Put on one zero, their energies agreed within 0.13 meV per atom in nine of ten, but about one magnetic run in fifty ended in another state."}, "notes": ["A learned potential took the relaxation's first steps, and DFT finished it. No distortion of lower symmetry was looked for, except any that an order of spins or orbitals brings, so the crystal may be unstable against one.", "The hull is built from a list of measured and predicted phases of these elements, in the same method. Most of those were relaxed by a learned potential and then loosely by DFT, which in a few left the potential's cell as it was.", "The energies of the metals with a U, and of O₂, F₂ and Cl₂, each have a shift that is fitted to measured formation enthalpies.", "A label such as Li1 counts that element's sites, in the structure's order.", "The formation energy is relative to bcc Li, Cr's fitted energy and solid Br₂.", "Our list of phases has no other structure of this formula, so none was compared.", "In our tests on five chlorides and bromides, the gap in r²SCAN with a U was up to 1.5 eV too narrow.", "r²SCAN+U can choose the wrong magnetic order, or give one to a crystal that really has none."], "caution": "Some of these results are doubtful; see the notes after them.", "values": {"formation_energy_eV_per_atom": -1.526, "energy_above_hull_meV_per_atom": 4, "band_gap_eV": 2.32, "gap_is_direct": false, "least_direct_gap_eV": 2.47, "density_g_per_cm3": 3.73, "volume_Å3_per_atom": 23.1, "magnetic_order": "ferromagnetic", "kind_of_order_is_decided_in_this_method": false, "net_moment_μB_per_formula_unit": 3.0, "dimensions_of_bonding": 3, "is_polar": false, "nearest_neighbours_Å": {"Cr–Br": 2.53, "Li–Br": 2.65}, "neighbours": {"Li1": "6 Br (2 at 2.73 and 4 at 2.74 Å) [LiBr₆ octahedron, angles 82 to 98°]", "Li2": "6 Br (2 at 2.65, 2 at 2.72 and 2 at 2.83 Å) [LiBr₆ octahedron, angles 80 to 96°]", "Cr": "6 Br at 2.53 Å [CrBr₆ octahedron]", "Br1": "5 Li (4 at 2.65 and 1 at 2.73 Å)", "Br2": "1 Cr at 2.53 Å and 4 Li at 2.83 Å", "Br3": "1 Cr at 2.53 Å and 3 Li (2 at 2.72 and 1 at 2.74 Å)"}, "shortest_distances_of_other_pairs_Å": {"Li–Li": 3.61, "Li–Cr": 3.86}, "lowest_mixture_of_other_formulas": [{"formula": "LiBr", "space_group": "P6_3mc", "share_of_atoms": 0.714, "formation_energy_eV_per_atom": -1.743, "structure_is_from": "the Materials Project"}, {"formula": "CrBr3", "space_group": "R-3", "share_of_atoms": 0.286, "formation_energy_eV_per_atom": -1.0, "structure_is_from": "the Materials Project"}], "energy_above_that_mixture_meV_per_atom": 4}, "structure": {"cell": {"a": 7.745, "b": 10.825, "c": 7.715}, "sites": [["Li", "2a", 0, 0, 0], ["Li", "8m", 0.25, 0.25, 0.2337], ["Cr", "2d", 0, 0, 0.5], ["Br", "4i", 0, 0.2522, 0], ["Br", "4j", 0, 0.234, 0.5], ["Br", "8o", 0.2316, 0, 0.2682]], "relaxed_in": "r²SCAN+U (U = 1 eV on Cr)", "before_relaxation": {"source": "a calculated one, made by putting other elements into a structure from the Materials Project or the Crystallography Open Database and relaxing it with the learned potential PET-OMat", "space_group": "Cmmm", "cell": {"a": 7.776, "b": 10.927, "c": 7.769}, "sites": [["Li", "2a", 0, 0, 0], ["Li", "8m", 0.25, 0.25, 0.2342], ["Cr", "2d", 0, 0, 0.5], ["Br", "4i", 0, 0.2508, 0], ["Br", "4j", 0, 0.2316, 0.5], ["Br", "8o", 0.2305, 0, 0.2701]]}}, "notes_on_the_results": {"notes": ["Through its 6 Br, Li1 shares edges with 8 Li and 2 Cr. Through its 6 Br, Li2 shares edges with 6 Li and 2 Cr, and corners with 6 Li (Li–Br–Li 167 to 179°). Through its 6 Br, Cr shares edges with 10 Li.", "The LiBr in the mixture lies 7 meV per atom below its usual form, which is in space group Fm-3m (COD 9008664).", "The relaxed crystal is itself among the listed phases, one built by analogy with a form of Li₅CrCl₈.", "The magnetic order is undecided, since the lowest states are too close to rank with confidence.", "The gap depends on the order: in r²SCAN+U and on the same k-points, another state, with opposed spins and no net moment, has a gap that is 0.10 eV wider.", "Occupations of the d shells' natural orbitals, out of 1 for each spin, with U = 1 eV on Cr: Cr, majority 0.99 × 3, 0.43, 0.42 and minority 0.26, 0.25, 0.07, 0.06 × 2.", "The band gap is indirect, from a point near k = (0, 0.55, 0.5) to the zone-boundary point k = (0.5, 0.5, 0.5). Both edges of the gap belong to the majority spin. The least direct gap within one spin lies at a point near k = (0.27, 0.53, 0.5). Here k is in the reciprocal axes of the conventional cell."]}, "run_times": {"relaxation_and_ground_state": ["r²SCAN+U single point, 6 runs (spin-polarised): from 14 s (14 atoms, 36 k-points, light settings) to 29 s (28 atoms, 18 k-points, light settings) on 4 vCPUs (Intel Xeon), summing to 2.0 min.", "r²SCAN+U single point, 6 runs (spin-polarised): from 6 s (28 atoms, 24 k-points, light settings) to 19 s (28 atoms, 32 k-points, light settings) on 16 vCPUs, summing to 84 s.", "r²SCAN+U relaxation (14 atoms, 36 k-points, spin-polarised, 4 steps): 15 s on 16 vCPUs (Intel Xeon).", "r²SCAN+U single point (14 atoms, 36 k-points, light settings): 23 s on 4 vCPUs (Intel Xeon).", "r²SCAN+U single point with band energies, 4 runs (14 atoms, 128 k-points, spin-polarised): from 9 s (bands at 54 k-points) to 25 s (bands at 15 k-points) on 16 vCPUs, summing to 68 s.", "Together these used 54 vCPU-minutes."]}}